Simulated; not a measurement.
{"formula": "BAs", "space_group": "F-43m", "property": "band gap", "method": {"name": "HSE06, without phonons or spin–orbit coupling, but for the values that name the coupling", "program": "dft", "known_error": "In our tests on 150 semiconductors to which it gave 1 to 4 eV, HSE06 missed the measured gap by 0.3 eV on average, and was up to about 1 eV too narrow in ionic ones."}, "notes": ["HSE06's band edges were sought on its k-mesh, at points where the ground state's bands lie at or near their edges, and where its own levels pointed to a narrower gap. So a place that symmetry doesn't fix is usually taken from those bands, and is only rough.", "In our tests on 16 gaps under 4 eV, HSE06 with the coupling was 0.2 eV narrower than measured on average, and it can be 1 eV narrower in an ionic crystal.", "Coordinates of k are in the reciprocal axes of the conventional cell."], "values": {"band_gap_eV": 1.83, "gap_type": "indirect", "valence_top_at": "Γ", "conduction_bottom_at": "near k = (0.78, 0, 0)", "least_direct_gap_eV": 4.11, "least_direct_gap_at": "Γ", "band_gap_with_spin_orbit_eV": 1.76}, "measured": ["The measured band gap is 1.82 eV, an indirect gap, at room temperature, by optical absorption, on a single crystal, taken here to be of the form with space group F-43m (Kang et al., arXiv:1911.11281, 2019).", "The measured least direct gap is about 4.12 eV, at room temperature, by spectroscopic ellipsometry, on single crystals (Song et al., arXiv:1911.04914, 2019).", "A measured gap includes the effects of vibrations and of spin–orbit coupling, which usually narrow it, and an optical one is lower again by the exciton's binding. Where the gap is indirect, a value that isn't said to be direct or indirect may be the lowest direct gap.", "Measured: band gap 1.82 eV (cubic (zinc blende), single crystal, 300 K, UV-visible absorption).", "Measured: smallest direct gap 4.12 eV (zinc blende, 300 K, spectroscopic ellipsometry).", "Measured: smallest direct gap 4.12 eV (298 K, ellipsometry)."], "structure": {"cell": {"a": 4.784}, "sites": [["B", "4a", 0, 0, 0], ["As", "4c", 0.25, 0.25, 0.25]], "relaxed_in": "r²SCAN", "starting_structure": "a measured one from the Crystallography Open Database"}, "ground_state": {"method": "r²SCAN", "program": "dft", "energy_above_hull_meV_per_atom": 19, "band_gap_eV": 1.38, "magnetic_order": "none"}, "notes_on_the_results": {"notes": ["The gap with spin–orbit coupling is HSE06's, less the 0.07 eV that the coupling takes from the gap in r²SCAN on this structure."]}, "run_times": {"this_property": ["HSE06 single point with band energies (2 atoms, 8×8×8 k-mesh, bands at 2 k-points): 7 s on 16 vCPUs (Intel Xeon).", "r²SCAN+SOC single point with band energies (2 atoms, 7×7×7 k-mesh, with a search for the band edges): 5 s on 4 vCPUs (Intel Xeon).", "Together these used 2.2 vCPU-minutes.", "Of these, the runs added for a study of the band edges with spin–orbit coupling used 20 vCPU-seconds."]}}